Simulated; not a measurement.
{"material": "amorphous SiO₂/largely crystalline HfO₂ with an oxide layer of 75% B and 25% Ga", "family": "dipole layers between amorphous silica and largely crystalline hafnia", "design": {"dopant": "B", "codopant": "Ga", "share": 25}, "added_cations_1e14_per_cm2": {"B": 5.44, "Ga": 1.81}, "method": "Learned potentials made this structure. NEP89 quenched the two films, and PET-MAD relaxed them, and then, with every mass set to 25 u, melted the middle of the stack at 5000 K, held it at 3200 K for 4.5 ps, cooled it to 1400 K in 9 ps and then to 100 K, and relaxed it. r²SCAN at 500 eV (PAW, Γ point, dipole correction) then relaxed it for up to 12 steps, towards 0.12 eV/Å. Atoms tagged 0 stayed where the potentials put them, and those tagged 2 moved as one body. The undoped stacks' and crystalline oxides' values were calculated beforehand in the DFT code, with the same PAW files. A threshold shift is the vacuum step of a blank, which is the same stack with a layer of HfO₂, less this stack's.", "check_against_measurements": "This method missed its check: for six elements, differences between mean shifts were 0.32 V off, where 0.25 was allowed and predicting no change gives 0.44. That supports a large change's direction, and not its size. The other quantities are unchecked. No measured shift was compared for B. No measured shift was compared for Ga.", "limits": "There is no silicon channel, gate metal or fixed charge, and the layer was put at the interface by hand. The potentials have no explicit long-range electrostatics. PET-MAD's energies favour large dipoles more than r²SCAN's do, so it probably exaggerates differences between layers. The slab's free faces can set its gap. The melt's height is fixed by an assumed volume for each oxide, which the added thickness mostly repeats.", "note": "This is one small glass. Its step scatters from glass to glass by 0.6 to 1.2 V, depending on the layer, so only the mean of many is a prediction. A state's shares are as the DFT code divides it among the atoms, and another division would give other shares.", "zero_of_the_shifts": "The blank only adds HfO₂ to HfO₂, which should shift nothing, yet its vacuum step lies 0.26 ± 0.05 V from that of the stack with no layer, for an unknown cause. So the zero of these shifts is unsure by about that much, and those from the blank were mostly more negative than the measured ones.", "threshold_shift_of_all_cells_V": {"mean": 0.026, "standard_error": 0.08, "cells": 128, "mean_from_the_stack_with_no_layer": 0.29}, "r2SCAN": {"vacuum_step_hafnia_less_silica_eV": -1.125, "slab_gap_eV": 4.207, "highest_filled_state_shares": {"Si": 0.0, "O": 0.94, "Hf": 0.04, "B": 0.02, "Ga": 0.0}, "lowest_empty_state_shares": {"Si": 0.0, "O": 0.41, "Hf": 0.59, "B": 0.0, "Ga": 0.0}, "threshold_shift_V": -0.787, "largest_force_left_eV_per_angstrom": 0.057, "dopants": {"B": {"effective_coordination_number": 2.94, "oxygen_bond_angstrom": 1.373, "share_of_its_oxygens_on_Si": 0.0, "share_of_its_oxygens_on_Hf": 0.82}, "Ga": {"effective_coordination_number": 3.9, "oxygen_bond_angstrom": 1.845, "share_of_its_oxygens_on_Si": 0.25, "share_of_its_oxygens_on_Hf": 0.5}}, "Si_O_Si_bridges": 47, "oxygens_on_one_Si": 2, "O_O_bonds": 0}, "structure_from_the_learned_potentials": {"cell_angstrom": [10.5, 10.5, 29.0], "elements": "Si Si O O O O Si Si O Si Si Si O O Si O O O O O Si Si Si O Si Si O O Si Si O Si O O O O O Si Si O O O O O O O O O O O Si O Si O O O Si O O O Si O O O O O O O O Si Si O O O O O O O O Hf Hf O Hf Hf O O Hf O O Hf Hf O O O Hf O O O O O O O Hf O O Hf Hf Hf Hf O O Hf Hf O O O Hf Hf O O O O O O Hf O O Hf Hf O O O O Hf O O Hf O O O Hf O Hf O B O O O O B O B B O O O O B O O O Ga Ga B", "tags": "01010001011101111101010101100000111011110001101110110101101000011001101012222211222222211221121212121111111222211221222111212212121221111122111111111111111111111111", "positions_angstrom": [[0.085, 1.847, 6.478], [1.058, 8.151, 9.518], [5.733, 1.923, 9.141], [1.432, 2.579, 11.455], [9.48, 2.924, 5.847], [9.494, 8.159, 6.418], [8.336, 3.964, 6.474], [1.182, 8.956, 12.556], [6.788, 7.422, 6.188], [3.055, 2.503, 11.477], [6.92, 1.837, 10.201], [3.817, 10.305, 12.551], [6.843, 3.628, 5.899], [4.299, 8.851, 12.082], [4.534, 7.374, 11.484], [3.654, 3.2, 12.782], [5.893, 6.731, 12.061], [10.145, 9.379, 12.82], [8.656, 5.58, 6.37], [8.267, 7.394, 13.077], [0.212, 9.227, 6.769], [0.244, 3.675, 11.469], [4.4, 2.756, 8.746], [9.481, 3.188, 12.372], [8.275, 7.118, 6.85], [8.76, 7.307, 9.94], [1.437, 8.87, 10.944], [4.267, 8.167, 5.407], [3.259, 9.254, 6.157], [3.869, 7.798, 8.525], [1.657, 8.867, 6.046], [5.261, 3.991, 6.16], [8.369, 9.528, 19.786], [8.121, 6.093, 10.801], [1.342, 7.466, 13.249], [4.216, 2.88, 5.535], [4.719, 7.675, 9.897], [6.613, 0.645, 12.845], [7.42, 6.252, 12.263], [3.636, 3.191, 10.102], [1.594, 2.156, 5.929], [10.28, 0.24, 6.282], [2.362, 7.375, 8.953], [3.285, 6.384, 11.863], [2.31, 9.982, 13.232], [8.092, 7.309, 8.47], [8.391, 1.555, 9.566], [3.489, 0.921, 11.427], [6.53, 0.66, 11.228], [3.715, 9.208, 7.728], [7.872, 3.321, 12.488], [8.509, 8.672, 10.835], [5.203, 6.975, 6.086], [7.553, 4.827, 13.037], [8.313, 3.641, 8.054], [7.623, 9.921, 13.163], [8.635, 8.868, 12.468], [0.012, 2.103, 8.08], [10.364, 7.093, 9.802], [4.516, 6.73, 7.526], [3.172, 1.799, 6.206], [5.078, 5.465, 5.46], [3.427, 1.845, 7.817], [0.922, 5.09, 11.973], [10.076, 3.735, 9.991], [3.462, 0.288, 5.65], [4.916, 3.97, 7.772], [5.098, 0.382, 13.417], [7.113, 3.218, 11.047], [9.313, 2.744, 8.948], [1.99, 6.013, 12.792], [0.502, 9.185, 8.388], [7.097, 4.299, 18.012], [4.332, 4.261, 21.78], [1.856, 2.505, 23.538], [4.665, 6.01, 23.592], [9.914, 2.503, 23.593], [1.856, 6.008, 23.539], [3.741, 10.041, 15.812], [6.216, 4.626, 19.669], [3.222, 9.507, 22.065], [7.104, 9.509, 23.537], [5.81, 7.756, 23.167], [0.558, 4.252, 23.168], [4.332, 0.758, 21.781], [1.804, 7.758, 21.58], [0.557, 7.754, 23.166], [5.272, 8.655, 16.831], [6.887, 3.946, 15.561], [0.56, 0.753, 23.168], [8.473, 9.506, 22.065], [8.886, 6.044, 16.166], [2.929, 5.983, 19.912], [9.584, 0.755, 21.78], [4.149, 9.821, 18.049], [7.055, 7.754, 21.58], [5.181, 1.038, 17.859], [1.856, 9.506, 23.538], [10.307, 0.17, 18.967], [7.106, 6.009, 23.54], [2.747, 8.167, 17.639], [2.786, 9.53, 19.84], [1.852, 4.252, 19.463], [1.344, 1.919, 14.675], [2.973, 2.505, 19.98], [9.56, 6.105, 18.301], [9.472, 2.15, 18.294], [3.221, 6.01, 22.065], [5.807, 0.756, 23.168], [4.664, 9.506, 23.592], [7.102, 2.506, 23.537], [1.846, 0.327, 15.8], [6.804, 7.808, 19.436], [9.915, 6.004, 23.59], [1.804, 4.257, 21.582], [9.889, 3.297, 15.013], [8.471, 2.504, 22.066], [8.472, 6.004, 22.065], [4.662, 2.51, 23.593], [5.721, 9.547, 19.444], [9.594, 4.097, 17.711], [4.527, 4.111, 18.035], [9.582, 4.252, 21.781], [5.796, 2.642, 19.676], [3.222, 2.509, 22.065], [7.054, 0.756, 21.581], [0.551, 2.631, 19.453], [5.807, 4.258, 23.169], [5.918, 2.834, 17.202], [7.052, 4.258, 21.582], [2.222, 4.065, 17.471], [1.805, 0.759, 21.58], [9.583, 7.755, 21.778], [1.759, 7.519, 19.284], [8.381, 2.194, 19.977], [2.441, 0.615, 17.71], [6.72, 0.953, 19.443], [10.282, 8.278, 19.082], [4.333, 7.758, 21.778], [9.914, 9.504, 23.592], [1.727, 0.958, 19.534], [0.836, 6.612, 17.376], [1.915, 7.4, 15.873], [3.951, 3.16, 16.002], [6.179, 5.156, 15.23], [3.759, 7.744, 15.149], [7.61, 1.604, 17.609], [0.432, 5.72, 19.683], [5.474, 6.456, 19.485], [0.236, 2.314, 15.393], [7.252, 2.068, 13.36], [4.35, 8.747, 15.832], [9.667, 9.481, 19.249], [0.055, 1.522, 16.547], [8.116, 6.073, 19.896], [6.574, 6.367, 15.78], [2.309, 5.404, 14.28], [7.682, 6.659, 16.483], [7.806, 7.412, 17.637], [0.987, 9.084, 15.588], [5.104, 5.132, 14.474], [3.656, 4.066, 14.353], [8.718, 4.196, 16.019], [3.496, 3.81, 17.178]]}, "structure_after_r2SCAN": {"cell_angstrom": [10.5, 10.5, 29.0], "elements": "Si Si O O O O Si Si O Si Si Si O O Si O O O O O Si Si Si O Si Si O O Si Si O Si O O O O O Si Si O O O O O O O O O O O Si O Si O O O Si O O O Si O O O O O O O O Si Si O O O O O O O O Hf Hf O Hf Hf O O Hf O O Hf Hf O O O Hf O O O O O O O Hf O O Hf Hf Hf Hf O O Hf Hf O O O Hf Hf O O O O O O Hf O O Hf Hf O O O O Hf O O Hf O O O Hf O Hf O B O O O O B O B B O O O O B O O O Ga Ga B", "tags": "01010001011101111101010101100000111011110001101110110101101000011001101012222211222222211221121212121111111222211221222111212212121221111122111111111111111111111111", "positions_angstrom": [[0.085, 1.847, 6.478], [1.05, 8.141, 9.507], [5.733, 1.923, 9.141], [1.379, 2.508, 11.374], [9.48, 2.924, 5.847], [9.494, 8.159, 6.418], [8.336, 3.964, 6.474], [1.142, 8.927, 12.528], [6.788, 7.422, 6.188], [2.998, 2.431, 11.425], [6.918, 1.824, 10.195], [3.777, 10.266, 12.517], [6.843, 3.628, 5.899], [4.252, 8.799, 12.095], [4.517, 7.336, 11.477], [3.56, 3.099, 12.754], [5.879, 6.692, 12.045], [10.109, 9.347, 12.812], [8.656, 5.58, 6.37], [8.242, 7.36, 13.074], [0.212, 9.227, 6.769], [0.22, 3.63, 11.437], [4.4, 2.756, 8.746], [9.455, 3.132, 12.322], [8.275, 7.118, 6.85], [8.753, 7.286, 9.942], [1.415, 8.878, 10.923], [4.267, 8.167, 5.407], [3.259, 9.254, 6.157], [3.869, 7.798, 8.525], [1.657, 8.867, 6.046], [5.261, 3.991, 6.16], [8.287, 9.442, 19.656], [8.117, 6.066, 10.795], [1.306, 7.42, 13.172], [4.216, 2.88, 5.535], [4.715, 7.676, 9.898], [6.58, 0.612, 12.815], [7.406, 6.219, 12.251], [3.617, 3.167, 10.094], [1.594, 2.156, 5.929], [10.28, 0.24, 6.282], [2.362, 7.375, 8.953], [3.27, 6.33, 11.825], [2.262, 9.961, 13.206], [8.092, 7.309, 8.47], [8.396, 1.556, 9.572], [3.444, 0.852, 11.366], [6.524, 0.628, 11.198], [3.715, 9.208, 7.728], [7.854, 3.288, 12.472], [8.48, 8.647, 10.833], [5.203, 6.975, 6.086], [7.557, 4.796, 13.03], [8.313, 3.641, 8.054], [7.575, 9.881, 13.151], [8.599, 8.835, 12.466], [0.012, 2.103, 8.08], [10.359, 7.082, 9.8], [4.516, 6.73, 7.526], [3.172, 1.799, 6.206], [5.078, 5.465, 5.46], [3.427, 1.845, 7.817], [0.908, 5.031, 11.947], [10.058, 3.76, 9.966], [3.462, 0.288, 5.65], [4.916, 3.97, 7.772], [5.056, 0.368, 13.368], [7.076, 3.205, 11.042], [9.313, 2.744, 8.948], [1.969, 5.97, 12.744], [0.502, 9.185, 8.388], [7.08, 4.185, 17.911], [4.251, 4.151, 21.659], [1.775, 2.395, 23.417], [4.584, 5.9, 23.471], [9.833, 2.393, 23.472], [1.775, 5.898, 23.418], [3.681, 9.949, 15.691], [6.162, 4.534, 19.54], [3.141, 9.397, 21.944], [7.024, 9.399, 23.416], [5.729, 7.646, 23.046], [0.477, 4.143, 23.047], [4.251, 0.648, 21.66], [1.723, 7.648, 21.458], [0.476, 7.644, 23.046], [5.236, 8.576, 16.679], [6.786, 3.818, 15.477], [0.479, 0.644, 23.047], [8.392, 9.396, 21.944], [8.796, 5.921, 16.039], [2.848, 5.878, 19.803], [9.503, 0.645, 21.659], [4.088, 9.692, 17.915], [6.974, 7.644, 21.459], [5.11, 0.912, 17.739], [1.775, 9.396, 23.417], [10.235, 0.075, 18.853], [7.025, 5.899, 23.418], [2.729, 8.003, 17.534], [2.703, 9.415, 19.722], [1.773, 4.145, 19.351], [1.282, 1.859, 14.585], [2.904, 2.392, 19.853], [9.479, 5.991, 18.171], [9.401, 2.048, 18.173], [3.14, 5.9, 21.944], [5.726, 0.646, 23.046], [4.583, 9.396, 23.471], [7.021, 2.396, 23.416], [1.779, 0.224, 15.676], [6.739, 7.7, 19.311], [9.834, 5.894, 23.469], [1.724, 4.147, 21.461], [9.771, 3.163, 14.926], [8.39, 2.394, 21.945], [8.391, 5.895, 21.944], [4.581, 2.4, 23.472], [5.641, 9.425, 19.325], [9.562, 3.987, 17.584], [4.49, 4.061, 17.976], [9.501, 4.142, 21.66], [5.759, 2.53, 19.492], [3.141, 2.399, 21.944], [6.973, 0.646, 21.46], [0.498, 2.519, 19.301], [5.726, 4.148, 23.048], [5.84, 2.711, 17.139], [6.971, 4.148, 21.461], [2.197, 4.107, 17.356], [1.724, 0.649, 21.459], [9.502, 7.646, 21.657], [1.684, 7.411, 19.168], [8.324, 2.07, 19.859], [2.376, 0.48, 17.589], [6.664, 0.816, 19.317], [10.209, 8.187, 19.006], [4.252, 7.648, 21.658], [9.833, 9.394, 23.471], [1.662, 0.84, 19.412], [0.722, 6.569, 17.262], [1.874, 7.274, 15.776], [3.913, 3.113, 15.948], [6.1, 5.027, 15.116], [3.698, 7.66, 15.015], [7.541, 1.485, 17.496], [0.354, 5.608, 19.548], [5.407, 6.362, 19.361], [0.151, 2.202, 15.292], [7.227, 2.029, 13.326], [4.306, 8.66, 15.685], [9.595, 9.388, 19.141], [-0.022, 1.39, 16.432], [8.04, 5.969, 19.78], [6.481, 6.235, 15.68], [2.256, 5.363, 14.243], [7.598, 6.542, 16.363], [7.73, 7.296, 17.514], [0.961, 8.969, 15.488], [5.055, 5.005, 14.318], [3.578, 3.987, 14.3], [8.613, 4.079, 15.926], [3.468, 3.803, 17.102]]}, "run_times": ["melt and quench of 2 cells with the learned potential PET-MAD, 64 runs (164 atoms): 2,203 to 5,410 s each on 4 vCPUs (AMD EPYC, Intel Xeon).", "r²SCAN relaxation, 128 runs (164 atoms): 99 to 746 s each on 16 vCPUs (AMD EPYC, Intel Xeon).", "HSE06 single point, 4 runs (164 atoms): 382 to 985 s each on 16 vCPUs (AMD EPYC, Intel Xeon)."]}